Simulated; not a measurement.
{"formula": "Ba2CoTaO6", "space_group": "Immm", "property": "band gap and magnetic moments under pressure", "method": {"name": "r²SCAN+U (U = 2.3 eV on Co), from cells of slightly less and more volume with the shape and atoms relaxed, at 0 K", "program": "dft", "known_error": "In our tests of r²SCAN on nine mostly stiff crystals without moments, the gap's dE/d ln V was on average 1.0 eV from the measured one and its dE/dP 7 meV per GPa, though a soft crystal's error per GPa can be many times that, and those tests say nothing of a magnet's slopes."}, "notes": ["The slopes leave out spin–orbit coupling, which can change them.", "The remaining notes are on the crystal's structure and ground state.", "In our tests on oxides, the gap in r²SCAN with a U missed measured ones by 0.5 eV on average, and was about as often too wide as too narrow.", "r²SCAN+U can choose the wrong magnetic order, or give one to a crystal that really has none.", "With a U, an order of the d orbitals can distort a crystal far more than it really does."], "caution": "Some of these results are doubtful; see the notes after them.", "structure": {"cell": {"a": 5.661, "b": 5.711, "c": 8.184}, "sites": [["Ba", "4i", 0, 0, 0.2491], ["Co", "2b", 0, 0.5, 0.5], ["Ta", "2d", 0.5, 0, 0.5], ["O", "4j", 0.5, 0, 0.257], ["O", "8n", 0.25, 0.2524, 0]], "relaxed_in": "r²SCAN+U (U = 2.3 eV on Co)", "starting_structure": "a calculated one from the Open Quantum Materials Database"}, "values": {"gap_slope_with_pressure_meV_per_GPa": null, "gap_slope_with_log_volume_eV": null, "least_direct_gap_slope_with_log_volume_eV": null, "log_moment_slope_with_log_volume": 0.0, "hydrostatic_bulk_modulus_GPa": 162}, "ground_state": {"method": "r²SCAN+U", "program": "dft", "energy_above_hull_meV_per_atom": 32, "band_gap_eV": 1.31, "band_gap_with_spin_orbit_eV": 1.27, "magnetic_order": "antiferromagnetic", "kind_of_order_is_decided_in_this_method": false}, "notes_on_the_results": {"notes": ["With 2% less and more volume (steps of 0.02 in ln V), and the shape and atoms relaxed, in the same magnetic order, the pressure changes by +3.41 and −3.08 GPa, which is a bulk modulus of 162 GPa. Each 1% of volume changes a by 0.29%, b by 0.29% and c by 0.42%.", "The r²SCAN+U gap changes by +45 meV when squeezed and by −74 meV when stretched. Those make no single slope. The squeezed side alone gives a dE/d ln V of −2.26 eV and the stretched side −3.68, and neither counts as a result.", "The least direct gap changes by +62 meV when squeezed and by −102 meV when stretched. Those make no single slope. The squeezed side alone gives a dE/d ln V of −3.09 eV and the stretched side −5.09, and neither counts as a result.", "The integral of the spin density's size, which is 0.39 μB per atom, changes by −0.01% when squeezed and by 0.00% when stretched, so d ln m/d ln V is 0.00.", "Its elastic constants didn't settle whether the structure is mechanically stable, and these results are for it with its symmetry kept.", "The remaining notes are on the crystal's structure and ground state.", "The crystal's structure is within 0.1 Å of space group I4/mmm.", "The crystal's relaxation began in space group I4/mmm with 10 atoms in the primitive cell, and didn't keep that symmetry.", "The crystal lies 32 meV per atom above another structure of this formula, one built by analogy with a form of Ba₂CrTaO₆, in space group P6_3/mmc."]}, "run_times": {"this_property": ["r²SCAN+U relaxation in a fixed cell, 7 runs (20 atoms, 160 k-points, spin-polarised): from 27 s (1 step) to 2.6 min (4 steps) on 16 vCPUs (AMD EPYC), summing to 7.7 min.", "r²SCAN+U single point with band energies, 3 runs (20 atoms, 160 k-points, spin-polarised): from 28 s (bands at 52 k-points) to 31 s (bands at 42 k-points) on 16 vCPUs (AMD EPYC), summing to 90 s.", "Together these used 2.4 vCPU-hours."]}}